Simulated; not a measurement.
{"formula": "Cs3SiTe3", "space_group": "C2/m", "property": "refractive index and optical absorption", "method": {"name": "r²SCAN+rVV10 by independent particles, moved to HSE06's gap, without excitons, local fields, phonons or spin–orbit coupling", "program": "our DFT code", "known_error": "In our tests on 54 crystals with direct gaps over 1.2 eV, it missed the refractive index measured below the gap by 3% on average, while Abbe numbers were about a quarter too high, and absorption near the edge was often only half the measured."}, "notes": ["If p, d or f levels of Te form a band edge, spin–orbit coupling mixes them, which can brighten a weak or forbidden transition, though not one that parity forbids, and can shrink the spread between polarisations.", "The onsets share the error of HSE06's gap. In our tests on 150 semiconductors to which it gave 1 to 4 eV, HSE06 missed the measured gap by 0.3 eV on average, and was up to about 1 eV too narrow in ionic ones.", "Coordinates of k are in the reciprocal axes of the conventional cell.", "The remaining notes are on the crystal's structure and ground state.", "Only estimates put some other structures of this formula higher, so one may still be lower. They rest partly on a stored DFT result in VASP's r²SCAN+rVV10, shifted by a fit to the scale of our DFT code's r²SCAN+rVV10, and partly on a structure that a learned potential relaxed, and DFT didn't.", "The gap in r²SCAN+rVV10 is typically 20 to 30% too narrow, by our tests."], "caution": "Some of these results are doubtful; see the notes after them.", "structure": {"cell": {"a": 10.192, "b": 14.688, "c": 9.303, "beta": 115.67}, "sites": [["Cs", "4e", 0.25, 0.25, 0], ["Cs", "4h", 0, 0.1664, 0.5], ["Cs", "4i", 0.2779, 0, 0.3234], ["Si", "4i", 0.3988, 0, 0.867], ["Te", "4i", 0.1531, 0, 0.8754], ["Te", "8j", 0.089, 0.3601, 0.2854]], "relaxed_in": "r²SCAN+rVV10", "starting_structure": "a guess, made by putting other elements into another crystal's structure, and relaxing or resizing it with learned potentials"}, "values": {"refractive_index_at_long_wavelengths": 2.17, "electronic_permittivity": 4.72, "refractive_index_at_589_nm": 2.34, "refractive_index_at_589_nm_by_polarisation": {"at 49° from c": 2.28, "along b": 2.37, "at 24° from a": 2.37}, "birefringence_at_long_wavelengths": 0.078, "birefringence_at_589_nm": 0.084, "abbe_number": null, "onset_of_direct_absorption_at_1_per_μm_eV": 2.8, "onset_above_band_gap_eV": 0.3, "onset_of_direct_absorption_at_10_per_μm_eV": 3.14, "direct_absorption_at_589_nm_per_μm": 0, "efficiency_of_an_ideal_solar_cell_0.5_μm_thick_by_direct_absorption_percent": 6.5}, "ground_state": {"method": "r²SCAN+rVV10", "program": "our DFT code", "energy_above_hull_meV_per_atom": 0, "magnetic_order": "none"}, "notes_on_the_results": {"notes": ["Every transition is moved up by 0.47 eV, which makes the least direct gap 2.73 eV, as in HSE06. The band gap in HSE06 is 2.50 eV, and without phonons nothing is absorbed between the two.", "The transition across r²SCAN+rVV10's least direct gap, at a point near k = (0.46, 0, 0.26), is weak: its Kane energy 2|p|²/m is 0.25 eV, as a mean over polarisations. The first transition at that point whose mean Kane energy is 1 eV or more lies 1.16 eV higher.", "Some polarisation reaches 1 per μm at 2.75 eV, and at 2.89 eV all of them do, a spread of 0.13 eV. The first polarisation lies at 57° from a and the last along b, 90° apart.", "Up to 10 eV, the mean ε₂, smoothed by 0.1 eV, has peaks of 4.3 at 4.0 eV, 6.1 at 5.2 eV and 7.4 at 5.9 eV.", "The mean index rises by 0.1758 from 656 to 486 nm, for an Abbe number of 7.6, which doesn't count, since the crystal absorbs at or near those wavelengths.", "Sunlight (AM1.5G) offers 6.2 mA/cm² above the band gap of 2.50 eV, of which a film 500 nm thick on a mirror, with no reflection at its front, absorbs 3.2 by direct transitions. With only the radiative loss of a perfect absorber with that gap, a film's efficiency would be 6.5%.", "Spin–orbit coupling, which is left out, narrows the least direct gap by 0.16 eV, and may move the onsets by as much."]}, "run_times": {"this_property": ["Our DFT code, HSE06 single point with band energies (14 atoms, 20 k-points, bands at 5 k-points): 29 s on 32 vCPUs (Intel Xeon).", "Our DFT code, r²SCAN+rVV10 single point with independent-particle optics (14 atoms, 30 k-points, 182 bands, k·p interpolation between the k-points): 3.1 min on 4 vCPUs (Intel Xeon).", "Our DFT code, r²SCAN+rVV10 single point with independent-particle optics (14 atoms, 30 k-points, 1 k-point for the optics, 33 empty bands): 84 s on 4 vCPUs (Intel Xeon).", "Together these used 33 vCPU-minutes."]}}